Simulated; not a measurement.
{"defect": "a dangling bond on Ge, backed by three Ge", "passivant": "P in place of the Ge", "place": "1.4 Å into the Ge from interface 2, Ge(001) under GeO₂", "stack": "GeO₂ on Ge(001)", "series": ["one dangling bond's passivants (at H102, a dangling bond on Ge, backed by three Ge) in a stack of GeO₂ on Ge(001), by the passivant", "P in place of the Ge on the dangling bonds in a stack of GeO₂ on Ge(001)"], "model": "The clean cell has 193 atoms and is 11.4 × 11.4 Å in the plane. It repeats 18 Å of Ge and 11 Å of amorphous GeO₂, with no vacuum. In the plane the Ge has r²SCAN's lattice constant (a = 5.677 Å). The film is one small, fully bonded network of about 3.6 g/cm³, which stands in for the glass. The channel's atoms with one, two and three bonds to O number 4, 4 and 0 at interface 1, and 1, 4 and 3 at interface 2. The cell is one of 48 networks that were annealed by switching bonds under a model of springs, with six H atoms on chosen sorts of site. The learned potential PET-MAD relaxed the lowest, and r²SCAN chose among eight for a low energy, a clean gap, a small field in the channel and a usual density. The cell was aged until 47 anneals and pushes with PET-MAD proposed nothing that r²SCAN put 0.01 eV lower. r²SCAN then relaxed its atoms and its period. A real interface has many local structures, and this is only one.", "method": "Plane-wave PAW DFT in our DFT code, with waves that fade out about a cutoff of 510 eV and end at 561, the one k-point (¼, ¼, ¼) and 0.01 eV of Gaussian smearing. The meta-GGA r²SCAN and the screened hybrid HSE06 each relaxed all the atoms, at a fixed lattice. The learned potential PET-MAD, which knows no charge, relaxed 11 starts of the bare defect and 16 with the passivant, and proposed their forms. Rough neutral single points, and then the relaxed states' orbitals, suggested which charges could be stable with the Fermi level between about -1.6 and 2.0 eV on HSE06's scale below. No charge past ±4 was tried, nor past ±2 in a cell that differs from the clean one only by an O atom or an added H. r²SCAN relaxed the likeliest forms, and any that were built by rule, with the charge +1, 0 or −1 when bare and 0, −1 or −2 with the passivant. HSE06 relaxed the lowest of them, and further starts. Each charge's lowest state was then solved again with a free spin and a search for lower electronic states. A charge counts only if it stays at the defect, and its periodic images are removed by this study's own solution of Komsa and Pasquarello's model for layered dielectrics. The single points are only of the charges that HSE06 holds. So small a cell can't show a shallow level. A layer's band edges are calculated apart, in the same functional on a k-mesh, and lined up by the potential at its inner atoms. They are the bulk material's, and lack a thin layer's confinement, though a monolayer's are those of the lone sheet. A crystal's have r²SCAN's shift from spin–orbit coupling, which nothing else has, and a glass's lie in the tails of its bands. No energy has vibrations or temperature.", "known_errors": "Against 10 measured activation energies of H₂'s reaction with dangling bonds and of the H's loss, with zero-point terms, HSE06 was 0.35 eV off on average (16% of their size). That missed our marks, but beat predicting no change between like cases. The others' mean misses were: HISS 0.36 eV (17%), r²SCAN 0.39 eV (18%). At the Si and Ge of a channel, its barriers counted from H₂ in the gas were on average 0.33 eV too low (21%), and its energies to free an H atom 0.48 eV too high (18%). Some of the measured barriers count from H₂ dissolved in the oxide, which could move that first error by 0.1 eV (6%) either way. Those are all in Si, SiGe, SiC or SiO₂, and no other material's, passivant's or step's energy was checked. r²SCAN's anharmonic X–H stretches were on average 2.6% from 12 measured ones, some of them on free surfaces. That failed our check, as it did no better between like cases than predicting no change. Against 10 measured levels of dangling bonds at Si and SiC under SiO₂, HSE06 was 0.58 eV off on average (28% of the gap). That failed our check, as it did no better between like cases than predicting no change. On Si its +1/0 levels were on average 0.31 eV too low (28%), and its 0/−1 levels 0.13 eV too high (12%). On SiC those of a C adatom over a second-layer C, which may not be the measured centre, were 2.01 eV too high (62%). Against 46 measured levels of main-group defects in bulk crystals, placed in the middle of such stacks' channels, HSE06 gave a value for 43, and was 0.13 eV off on average (7% of the gap). That missed our marks, but beat predicting no change between like cases. Against 24 measured levels of transition metals placed likewise, HSE06 was 0.18 eV off on average (13% of the gap). That passed our check. Against 9 measured levels in insulators, which are less surely assigned, HSE06 gave a value for 7, and was 0.54 eV off on average (8% of the insulator's calculated gap), mostly too low. That missed our marks, but beat predicting no change between like cases. Against 36 measured valence offsets at insulators, HSE06 was 0.73 eV off on average (36% of their size), mostly too low. That missed our marks, but beat predicting no change between like cases. HSE06's isotropic hyperfine couplings were a median of 22% from 9 measured ones. That missed our marks, but beat predicting no change between like cases. This stack's HSE06 barrier for holes from Ge into amorphous GeO₂, as a mean over its interfaces, is 0.64 eV (16%) under the median of 3 laboratories' measurements, which span 0.9 eV. A 4×4 k-mesh moved r²SCAN's formation energies of seven defects by up to 0.03 eV (about 1%) in a stack on Si that is 12 Å wide, and a Si vacancy's by 0.18 eV (about 5%) in one of 11 Å. The search for forms had one round unless the method says two, and it can miss a lower one, above all in a glass. After one round, a harder search put some charge over 0.1 eV lower in r²SCAN in 18 of 70 random defects, by 0.55 eV on average (19% of those formation energies) and up to 1.3. After two, a third round did so in 8 of 50 others, by 0.47 eV on average (23% of those formation energies) and up to 1.0. A state with fewer than two unpaired electrons had our DFT code's light search for lower electronic states, and its standard one lowered none of 180 such states. In 139 defects, VASP's r²SCAN levels on the same structures differed by 0.02 eV on average (0.8% of the first layer's HSE06 gap). In 73 cases drawn at random, a wider search from another seed found a passivated form over 0.1 eV lower in r²SCAN for 21, by up to 3.44 eV (74% of its binding energy). In 69 cases, VASP's r²SCAN binding energy on the same structures differed by 0.03 eV on average (0.5%).", "notes": ["Bare: At a level outside the gap of Ge, one of the two charges would in time give its carrier to those bands. It stays at the defect here, since this thin cell's gap is wider or its own atoms hold it.", "With the passivant: Other charges were tried only in r²SCAN, which gave none that HSE06 took up. This cell can't show a shallow level."], "conventions": "Edges, levels and orbitals count from each functional's own valence edge of Ge, where that layer comes nearest to the bare defect. A built-in field makes that edge vary with depth, which moves any energy that changes the charge. A binding energy is what it takes to remove the passivant, and a reaction energy is negative where passivation gives energy off. A solid element has its r²SCAN structure, a dense k-mesh, and no spin unless it's Cr, Mn, Fe, Co or Ni. An energy at an edge or at mid-gap has the Fermi level there in Ge, and each defect in its lowest held charge. Atoms keep their numbers in the clean stack, added ones follow those, and z runs across the layers. Each near atom is at its periodic image nearest the defect, so a bond may cross the cell's edge. An IAO charge is an atom's charge in our DFT code's intrinsic atomic orbitals.", "band_edges_eV": {"HSE06": {"Ge": {"valence": 0.0, "conduction": 0.67}, "amorphous GeO₂": {"valence": -3.17, "conduction": 2.01}}, "HISS": {"Ge": {"valence": 0.0, "conduction": 0.93}, "amorphous GeO₂": {"valence": -3.66, "conduction": 2.62}}, "TASK": {"Ge": {"valence": 0.0, "conduction": 0.73}, "amorphous GeO₂": {"valence": -2.78, "conduction": 2.45}}, "r²SCAN": {"Ge": {"valence": 0.0, "conduction": 0.26}, "amorphous GeO₂": {"valence": -2.48, "conduction": 1.46}}, "G₀W₀ from HSE06, in the bulk crystal, on HSE06's scale, with no like correction to the defect's levels": {"known_error": "G₀W₀'s edges aren't shown to be better than the hybrids'.", "Ge": {"valence": -0.51, "conduction": 0.27}}}, "reaction_energy_at_mid-gap_eV": {"exchanging atoms with black P and Ge": {"HSE06": -0.35, "HISS": -0.43, "r²SCAN": -0.32}}, "effect on the gap of Ge": {"bare, it has a deep level in the gap; with the passivant, it is neutral across the gap": ["HSE06", "HISS"], "bare, it has the charge −1 across the gap, as a fixed charge or an ionised acceptor; with the passivant, it is neutral across the gap": ["r²SCAN"]}, "lowest_held_charges_as_the_Fermi_level_rises_through_that_gap": {"bare": {"HSE06": ["0", "−1"], "HISS": ["0", "−1"], "TASK": ["0", "−1"], "r²SCAN": ["−1"]}, "passivated": {"HSE06": ["0"], "HISS": ["0"], "r²SCAN": ["0"]}}, "charge_transition_levels_eV": {"bare": {"+1/0": {"HSE06": -0.31, "HISS": -0.3, "TASK": -0.68, "r²SCAN": -0.46}, "0/−1": {"HSE06": 0.12, "HISS": 0.36, "TASK": 0.06, "r²SCAN": -0.07}}, "passivated": "No deep level was found."}, "agreement_of_the_functionals": {"all_give_the_reaction_with_the_elements_one_sign": true, "all_give_one_effect_on_the_gap": false}, "bare_at_mid-gap_in_HSE06": [{"charge": "−1", "net_spin_moment_mu_B": 0, "atoms": [{"atom": "Ge4", "bonds_angstrom": {"Ge15": 2.531, "Ge10": 2.557, "Ge3": 2.623}, "bond_angles_degrees": [92.8, 101.0, 101.4], "iao_charge": -0.02, "iao_charge_in_the_clean_stack": 0.12}], "largest_move_of_a_host_atom_angstrom": {"within 5 Å": 0.46, "beyond": 0.07}, "localised_orbitals": [{"eV": -0.22, "spin": "both", "filling": 1.0, "share_on_the_near_atoms": 0.64, "largest_shares": {"Ge4": 0.28, "Ge15": 0.07, "Ge3": 0.07, "Ge10": 0.05}}], "included_correction_for_periodic_images_eV": 0.04}], "passivated_in_HSE06": [{"charge": "0", "net_spin_moment_mu_B": 0, "atoms": [{"atom": "P194", "bonds_angstrom": {"Ge15": 2.393, "Ge10": 2.416, "Ge3": 2.475}, "bond_angles_degrees": [100.2, 106.2, 106.5], "iao_charge": -0.1}], "new_bonds_angstrom": {"Ge3–P194": 2.48, "Ge10–P194": 2.42, "Ge15–P194": 2.39}, "largest_move_of_a_host_atom_angstrom": {"within 5 Å": 0.16, "beyond": 0.09}, "included_correction_for_periodic_images_eV": 0.0, "near_atoms_angstrom": {"P194": [0.0, 0.0, 0.0], "Ge15": [1.71, -0.86, 1.44], "Ge10": [-0.84, 1.81, 1.36], "Ge3": [-1.78, -1.72, -0.06], "O171": [-0.22, 1.81, -2.48], "O154": [1.88, 2.63, -0.8], "Ge123": [1.51, 1.97, -2.36], "O162": [2.47, 0.49, -2.4], "Ge19": [-2.41, 0.6, 2.8], "Ge20": [0.46, -2.34, 2.9], "Ge12": [-0.96, -3.61, 1.36], "Ge11": [-3.71, -0.85, 1.28], "Ge7": [3.48, -2.11, 0.27], "O173": [1.99, -2.35, -2.72], "Ge1": [-1.92, 3.68, 0.09], "Ge128": [-2.6, -2.21, -2.51], "Ge120": [-1.73, 2.61, -2.86]}}], "charges_tried_and_not_held_with_the_passivant": {"r²SCAN": {"−1": "an electron lay in the stack's own empty states, wholly or in part", "−2": "an electron lay in the stack's own empty states, wholly or in part"}}, "run_times": ["r²SCAN relaxation in our DFT code, 10 runs (192 to 193 atoms): 119 to 447 s each on 16 vCPUs (AMD EPYC, Intel Xeon).", "search of the defect's forms with the learned potential PET-MAD, 2 runs (192 atoms): 134 to 205 s each on 16 vCPUs (AMD EPYC).", "r²SCAN single point with a search for lower states in our DFT code, 4 runs (192 to 193 atoms): 159 to 377 s each on 16 vCPUs (AMD EPYC, Intel Xeon).", "r²SCAN rough single points on the proposed forms in our DFT code, 3 runs (192 atoms): 50 to 124 s each on 16 vCPUs (AMD EPYC).", "HSE06 relaxation in our DFT code (193 atoms): 317 s on 32 vCPUs (AMD EPYC).", "HSE06 single point with a search for lower states in our DFT code, 4 runs (192 to 193 atoms): 43 to 49 s each on one H200.", "HSE06 relaxation in our DFT code, 3 runs (192 atoms): 15 to 25 s each on one H200.", "HISS single point with a search for lower states in our DFT code, 4 runs (192 to 193 atoms): 60 to 92 s each on one H200.", "TASK single point with a search for lower states in our DFT code, 4 runs (192 to 193 atoms): 150 to 349 s each on 16 vCPUs (AMD EPYC, Intel Xeon).", "r²SCAN relaxation in our DFT code, 8 runs (192 atoms): 12 to 24 s each on one H100.", "r²SCAN single point with a search for lower states in our DFT code (192 atoms): 13 s on one H100.", "HSE06 relaxation in our DFT code (192 atoms): 17 s on one H100.", "HSE06 single point with a search for lower states in our DFT code (192 atoms): 44 s on one H100.", "HISS single point with a search for lower states in our DFT code (192 atoms): 88 s on one H100."]}